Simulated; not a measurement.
{"formula": "MgCoSiO4", "space_group": "Pnma", "property": "lattice thermal conductivity", "of": {"temperature_K": 300}, "method": {"name": "the phonons' Boltzmann equation with three-phonon, four-phonon and isotope scattering but none by spins, and wave-like tunnelling between branches, on forces from r²SCAN+U", "program": "The DFT code, phono3py 4.13 and FourPhonon 1.3, with our own scripts for the force constants", "known_error": "In our test of r²SCAN near 300 K on 44 crystals that are bonded in three dimensions, it lay typically 13% above single crystals' measured values and 50% above polycrystals', and one in ten was off by a factor of 2. None of those was a metal or a magnet, or held hydrogen."}, "notes": ["The crystal is taken as perfectly ordered, and any mixing of its elements on one kind of site, as in a solid solution, would usually lower the conductivity, and greatly if their masses differ widely.", "The conductivity is a mean over directions, for the perfect lattice as it is at 0 K, whether or not that survives to this temperature.", "The force constants were fitted to the forces in 26 randomly displaced supercells, with Born charges found by perturbation theory with PBEsol+U, on the crystal as relaxed in that, with a U of 3.32 eV on Co.", "The strongest bonds set the cubic forces' share, which says little of a loosely held atom.", "The carriers' medians are weighted by the heat that each mode carries, and that of the free path needn't be the product of the other two. These medians follow whichever modes still carry the heat, so more scattering can raise them.", "Branches are counted from the lowest at each wavevector.", "The phonons' mesh has 189 wavevectors, and a listed mode's share of the heat is that of all its equivalent wavevectors together. The modes nearest Γ also stand for the longer waves that the mesh misses, so their shares, and those of the lowest frequencies, depend on the mesh.", "Tunnelling between branches is in the conductivity, and is left out of the shares of the heat and of the medians.", "An element's sites are numbered in the order in which the structure lists them.", "The heat capacity and the diffusivity too are the vibrations' alone.", "Wavevectors q are in the reciprocal axes of the conventional cell.", "The remaining notes are on the crystal's structure and ground state.", "In our tests on oxides, the gap in r²SCAN with a U missed measured ones by 0.5 eV on average, and was about as often too wide as too narrow.", "r²SCAN+U can choose the wrong magnetic order, or give one to a crystal that really has none."], "values": {"conductivity_W_per_m_K": 8.2, "conductivity_by_axis_W_per_m_K": {"a": 5.3, "b": 8.9, "c": 10}, "isotopically_pure_conductivity_W_per_m_K": 8.2, "conductivity_in_100_nm_grains_W_per_m_K": 5.5, "conductivity_by_axis_within_one_100_nm_grain_W_per_m_K": {"a": 3.4, "b": 6.3, "c": 6.7}, "frequency_below_which_heat_is_carried_in_100_nm_grains_cm-1": {"50%": 106, "90%": 265}, "percent_of_heat_by_the_lowest_three_branches_in_100_nm_grains": 54, "lattice_thermal_diffusivity_mm2_per_s": 3.0, "isochoric_heat_capacity_MJ_per_m3_K": 2.75, "heat_carriers": {"median_free_path_nm": 36, "median_speed_km_per_s": 4.1, "median_lifetime_ps": 8.2, "percent_of_heat_capacity_that_carries_half_the_heat": 0.74}, "frequency_below_which_heat_is_carried_cm-1": {"50%": 83, "90%": 215}, "percent_of_heat_by_frequency_cm-1": {"0 to 100": 61, "100 to 150": 20, "150 to 200": 7, "200 to 250": 5, "250 to 300": 2, "300 to 350": 2, "over 350": 4}, "percent_of_heat_by_branch": {"1": 19, "2": 29, "3": 18, "4": 7, "5": 4, "6": 2, "7 to 84": 21}, "modes_that_carry_the_most_heat": [{"branch": 3, "at": "q = (0, 0, 1/9)", "equivalent_wavevectors": 2, "frequency_cm-1": 69, "speed_km_per_s": 8.7, "lifetime_ps": 34, "percent_of_heat": 7.5}, {"branch": 2, "at": "q = (0, 1/7, 1/9)", "equivalent_wavevectors": 4, "frequency_cm-1": 51, "speed_km_per_s": 4.5, "lifetime_ps": 49, "percent_of_heat": 5.5}, {"branch": 2, "at": "q = (1/3, 0, 1/9)", "equivalent_wavevectors": 4, "frequency_cm-1": 59, "speed_km_per_s": 4.3, "lifetime_ps": 40, "percent_of_heat": 5.0}, {"branch": 3, "at": "q = (0, 1/7, 0)", "equivalent_wavevectors": 2, "frequency_cm-1": 59, "speed_km_per_s": 7.2, "lifetime_ps": 24, "percent_of_heat": 3.7}, {"branch": 4, "at": "q = (1/3, 0, 0)", "equivalent_wavevectors": 2, "frequency_cm-1": 75, "speed_km_per_s": 6.4, "lifetime_ps": 14, "percent_of_heat": 2.7}, {"branch": 2, "at": "q = (1/3, 1/7, 1/9)", "equivalent_wavevectors": 8, "frequency_cm-1": 69, "speed_km_per_s": 4.1, "lifetime_ps": 13, "percent_of_heat": 2.5}, {"branch": 3, "at": "q = (0, 1/7, 1/9)", "equivalent_wavevectors": 4, "frequency_cm-1": 87, "speed_km_per_s": 7.6, "lifetime_ps": 7.6, "percent_of_heat": 2.4}, {"branch": 1, "at": "q = (1/3, 1/7, 1/9)", "equivalent_wavevectors": 8, "frequency_cm-1": 63, "speed_km_per_s": 3.9, "lifetime_ps": 13, "percent_of_heat": 2.3}], "heat_capacity_weighted_anharmonic_linewidth_percent_of_frequency": 1.6, "cubic_forces_at_classical_thermal_displacements_percent_of_harmonic": 14, "four_phonon_percent_of_heat_carrying_phonons_scattering": 5, "tunnelling_percent_of_conductivity": 6}, "structure": {"cell": {"a": 10.253, "b": 5.975, "c": 4.782}, "sites": [["Mg", "4c", 0.2237, 0.25, 0.492], ["Co", "4a", 0, 0, 0], ["Si", "4c", 0.4048, 0.25, 0.9272], ["O", "4c", 0.0527, 0.25, 0.7108], ["O", "4c", 0.4048, 0.25, 0.2671], ["O", "8d", 0.1649, 0.5333, 0.2805]], "relaxed_in": "r²SCAN+U (U = 2.3 eV on Co)", "starting_structure": "a calculated one from the Open Quantum Materials Database"}, "ground_state": {"method": "r²SCAN+U", "program": "dft", "energy_above_hull_meV_per_atom": 0, "magnetic_order": "antiferromagnetic"}, "notes_on_the_results": {"notes": ["The forces are those of the antiferromagnetic state that was calculated, at 0 K. Its spins or orbitals then have less symmetry than the crystal, so the fit averages the force constants over their domains, and misses the harmonic forces by 0.3%. Heat that the spins carry is left out, and so is their scattering of phonons. That scattering would lower the lattice's part, above all where the spins are disordered. In our test at 300 K, MnF₂, MnO and MnTe, and NiO and Fe₂O₃ with a U, came out at 0.7 to 1.4 times their measured conductivities, but Cr₂O₃ at 3.4 times.", "The conductivity would be 5% higher without four-phonon scattering, and unchanged in the relaxation-time approximation.", "Our own correction for the longest sound waves, which phono3py's mesh samples poorly, gives 16% of the conductivity.", "The grains' walls are taken to scatter every phonon. The conductivity in grains includes 0.48 W/(m K) of tunnelling, which was calculated again with the walls' scattering added to the modes' widths. The values by axis within one grain include tunnelling.", "Tunnelling isn't calculated again for the mean values without four-phonon scattering and with one isotope of each element, but is held at 0.47 W/(m K).", "By the fitted force constants, the lowest optical mode at Γ is 85 cm⁻¹, moving the atoms mostly along b, with 56% of its kinetic energy on Co, 26% on O (12% on O3) and 12% on Si; and the lowest mode of the waves that double the cell, at q = (1/2, 0, 0), is 61 cm⁻¹, moving the atoms mostly along b, with 41% of its kinetic energy on Co, 34% on O (17% on O3), 15% on Si and 11% on Mg. A mode can be low because its atoms are heavy, so these shares needn't show which atom is held most loosely.", "A separate calculation of its harmonic spectrum, by frozen waves, found no imaginary mode at its own wavevectors."]}, "run_times": {"this_property": ["Drawing of randomly displaced supercells: 4 s on 4 vCPUs (Intel Xeon).", "r²SCAN+U single point, 30 runs (spin-polarised): from 1.7 min (224 atoms, 2 k-points) to 15 min (280 atoms, 4 k-points) on 16 vCPUs, summing to 2.5 h.", "PBEsol+U single point, 2 runs (56 atoms, 16 k-points, spin-polarised): 38 to 42 s each on 4 vCPUs (Intel Xeon).", "PBEsol+U single point (56 atoms, 72 k-points, spin-polarised): 33 s on 16 vCPUs (Intel Xeon).", "PBEsol+U search for the lowest filling of the orbitals (56 atoms, 4 k-points, spin-polarised, light settings): 2.9 min on 4 vCPUs (Intel Xeon).", "PBEsol+U relaxation (56 atoms, 16 k-points, spin-polarised, 5 steps): 27 s on 16 vCPUs (Intel Xeon).", "PBEsol+U single point with band energies, 2 runs (56 atoms, 72 k-points, spin-polarised): 72 s (bands at 15 k-points) and 2.9 min (bands at 55 k-points) on 16 vCPUs (Intel Xeon).", "PBEsol+U DFPT permittivity and Born charges with their ground state (56 atoms, 24 k-points, 96-point k-mesh for the field's response in a reduced basis, spin-polarised): 10 min on 32 vCPUs (Intel Xeon).", "phono3py and FourPhonon, phonon Boltzmann transport with three-phonon scattering and randomly sampled four-phonon processes, after a fit of force constants to given forces (28 atoms, 189 three-phonon q-points): 6.0 min on 16 vCPUs (Intel Xeon).", "Together these used 49 vCPU-hours."]}}